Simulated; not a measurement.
{"formula": "Ni3TiSb2(PO4)6", "space_group": "R3", "property": "Mössbauer parameters", "of": {"nucleus": "121Sb"}, "method": {"name": "r²SCAN", "program": "dft", "known_error": "In our tests its isomer shifts missed 16 measured ones by 0.5 mm/s on average, and its quadrupole couplings missed 83 measured ones of various elements, three of them Sb's, by 10% in the median."}, "notes": ["The parameters are for atoms at rest. Velocities are for the γ ray of 37.13 keV. They are calculated without the U, on the structure and in the magnetic order that r²SCAN+U gave. The coupling is eQVzz, for the ground level's tabulated quadrupole moment Q of −543 mb (Stone, IAEA, INDC(NDS)-0833, 2021). A site's number counts its element's sites in the structure's order.", "The hyperfine field rests on the calculated magnetic order, leaves out its orbital and dipolar parts, and isn't given as a value. At Sb in Pd₂MnSb it was 15% too large (Phys. Rev. C 13, OSTI 7362589).", "The isomer shift is against InSb, from the density at the nucleus by a straight line that is fitted to the measured shifts of 16 sites. In our tests that line put InSb itself at +0.47 mm/s, and not at zero. How well it ranks similar crystals hasn't been tested.", "Spin–orbit coupling is left out, which can move the gradients at and beside Sb. In our tests it moved some heavy elements' by next to nothing, and Bi's in Bi₂Se₃ by over half.", "The gradients are those of the magnetic state, whose order, uneven filling of the orbitals or slight distortion can give a site a gradient or an asymmetry that the structure's symmetry forbids.", "The remaining notes are on the crystal's structure and ground state.", "In our tests on oxides of divalent Mn or Ni, the gap in r²SCAN with a U was mostly too narrow, by up to 1.8 eV.", "r²SCAN+U can choose the wrong magnetic order, or give one to a crystal that really has none."], "values": {"sites": {"Sb1": {"isomer_shift_mm_per_s": 6.6, "quadrupole_coupling_mm_per_s": 1.38, "Vzz_1e21_V_per_m2": -3.14, "asymmetry": 0, "Vzz_axis": "along c", "contact_hyperfine_field_T": null}, "Sb2": {"isomer_shift_mm_per_s": -10.18, "quadrupole_coupling_mm_per_s": 6.23, "Vzz_1e21_V_per_m2": -14.2, "asymmetry": 0, "Vzz_axis": "along c", "contact_hyperfine_field_T": null}}, "mean_isomer_shift_mm_per_s": -1.79}, "structure": {"cell": {"a": 8.617, "c": 20.993}, "sites": [["Ni", "3a", 0, 0, 0], ["Ni", "3a", 0, 0, 0.1968], ["Ni", "3a", 0, 0, 0.4968], ["Ti", "3a", 0, 0, 0.7061], ["Sb", "3a", 0, 0, 0.3509], ["Sb", "3a", 0, 0, 0.8633], ["P", "9b", 0.0012, 0.7056, 0.0941], ["P", "9b", 0.044, 0.372, 0.2682], ["O", "9b", -0.0015, 0.7914, 0.1561], ["O", "9b", -0.0047, 0.7931, 0.0341], ["O", "9b", -0.0113, 0.8164, 0.7644], ["O", "9b", 0.0147, 0.1953, 0.6592], ["O", "9b", 0.0313, 0.1835, 0.2823], ["O", "9b", 0.1357, 0.4525, 0.2069], ["O", "9b", 0.1504, 0.4874, 0.597], ["O", "9b", 0.1808, 0.6919, 0.0864]], "relaxed_in": "r²SCAN+U (U = 2.4 eV on Ni and 1.4 eV on Ti)", "starting_structure": "a calculated one from the Materials Project"}, "ground_state": {"method": "r²SCAN+U", "program": "dft", "energy_above_hull_meV_per_atom": 120, "magnetic_order": "ferrimagnetic"}, "notes_on_the_results": {"notes": ["At Sb1 the calculation gives a contact hyperfine field of −0.5 T, counted as positive along the crystal's net spin moment.", "At Sb2 the calculation gives a contact hyperfine field of −0.7 T, counted as positive along the crystal's net spin moment.", "By Löwdin's projections, Sb1's valence shell holds 1.08 s and 1.66 p electrons, of which the p orbital along the axis of Vzz holds 0.56 electrons, and the two across it 0.55 each on average; Sb2's valence shell holds 1.88 s and 1.49 p electrons, of which the p orbital along the axis of Vzz holds 0.58 electrons, and the two across it 0.45 each on average. These counts move charge from anions to cations, so they compare only between sites with like neighbours, and to about 0.03 electron. In our tests an imbalance of under 0.2 electron followed the gradient poorly. In a few test crystals an s electron was worth about −19 mm/s of shift, and a p electron +1."]}, "run_times": {"this_property": ["r²SCAN single point, 2 runs (36 atoms, spin-polarised): 9 s (3×3×3 k-mesh) and 46 s (98 k-points) on 16 vCPUs.", "r²SCAN single point with electric field gradients (36 atoms, 98 k-points, spin-polarised): 59 s on 16 vCPUs (AMD EPYC).", "r²SCAN single point (36 atoms, 98 k-points, spin-polarised): 81 s on 16 vCPUs (AMD EPYC).", "Together these used 52 vCPU-minutes."]}}